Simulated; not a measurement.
{"formula": "GeO2", "space_group": "P3_121", "property": "point defect", "of": {"defect": "Al on Ge's site"}, "method": {"name": "r²SCAN supercell at one k-point, searched from several starting structures in PBEsol, relaxed in VASP, given its energies by single points in our DFT code, corrected for its size, and set against HSE06's band edges, with VASP's changes of energy in a larger supercell of 162 atoms", "program": "VASP 6.6.1 for the supercells' structures, with our DFT code for their energies, our DFT code for the band edges and the permittivity, and pydefect 0.10.1 for the correction", "known_error": "Twenty-four acceptors' levels were 0.26 eV from measured ones on average, and mostly too deep, and localised holes were up to 0.8 eV too deep; formation energies were 0.5 eV off for Schottky and Frenkel pairs, nearly all in halides, and a like calculation of neutral oxygen vacancies was 0.8 eV off; those tests had no larger supercell, with which 21 acceptors' error fell from 0.22 to 0.16 eV. All those tests but the oxygen vacancies' had VASP's energies for the supercells, and not our DFT code's. The cells weren't relaxed again in our DFT code, which would usually change the energies only slightly. A capture's relaxation and emission peak are more sensitive to that."}, "notes": ["Charges from +3 to −1 were calculated, in a supercell of 72 atoms whose images lie 10.0 Å apart. There, at one mean-value k-point, away from Γ, VASP relaxed 25 defect structures with PBEsol, and then, with r²SCAN, the best at each charge that the defect held. A relaxation stops, often at its first step in the second functional, once it is predicted to gain under 4 meV more in the first or 8 meV in the second, and that gain is counted. One that runs out of steps may have up to 50 meV left. The size correction (after Kumagai and Oba) uses a static permittivity of 5.9 to 6.0 by axis.", "The remaining notes are on the crystal's structure and ground state.", "A real form can lie above another if it is made at high pressure or temperature. DFT can also misrank two forms, as r²SCAN puts rutile above anatase, and hcp Co above bcc.", "The gap in r²SCAN is typically 20 to 30% too narrow, by our tests."], "caution": "Some of these results are doubtful; see the notes after them.", "structure": {"cell": {"a": 4.988, "c": 5.676}, "sites": [["Ge", "3a", 0.4511, 0, "1/3"], ["O", "6c", 0.093, 0.6969, 0.4233]], "relaxed_in": "r²SCAN", "starting_structure": "a measured one from the Crystallography Open Database"}, "values": {"host_band_gap_eV": 5.46, "stable_charges": null, "transition_levels": [{"charges": "+1/0", "above_valence_band_eV": null, "below_conduction_band_eV": null}, {"charges": "0/-1", "above_valence_band_eV": 2.22, "below_conduction_band_eV": 3.24, "kind": "hole localised at the defect"}], "formation_energy_with_fermi_level_at_valence_band_top_eV": {"+1": null, "0": null, "-1": 4.42}, "formation_energy_with_fermi_level_in_mid_gap_eV": 1.69, "growth_for_these_energies": {"favours_the_defect": "most", "chemical_potentials_from_elements_at_0_K_eV": {"Al": -6.76, "Ge": -3.08}, "in_equilibrium_with": ["O₂ gas at 1000 K and 1 bar", "solid Al₂GeO₅ (structure by analogy)"]}, "unpaired_electrons": {"+1": 0, "0": 1, "-1": 0}, "capture_of_a_carrier": {"charge_before": 0, "captures": "electron", "zero_phonon_line_eV": 3.24, "relaxation_energy_eV": 1.13, "mean_phonon_energy_meV": 67, "huang_rhys_factor": 16.9, "classical_barrier_to_nonradiative_capture_eV": 0.98, "emission_peak_if_radiative_eV": 2.11, "emission_width_at_300_K_eV": 0.7}}, "ground_state": {"method": "r²SCAN", "program": "our DFT code", "energy_above_hull_meV_per_atom": 58, "magnetic_order": "none"}, "notes_on_the_results": {"notes": ["Aligned by the mean electrostatic potential, HSE06's valence-band top lies 0.86 eV below r²SCAN's, and its conduction-band bottom 0.37 eV above r²SCAN's, whose gap is 4.23 eV with the supercell's settings. Unless it is said below, a deep level stays put while those edges move, so its depth changes by that edge's shift.", "The formation energies and levels are from single points in our DFT code with r²SCAN, at the same k-point, on the structures that VASP relaxed: the perfect cell's and the defect's at charges of +3, +2, +1, 0 and −1, and also as the trapped hole distorts it. The elements' energies are our DFT code's too, as the chemical potentials are. The structures, the spins, the orbitals that decide which states count, the changes in the larger supercell and the relaxation that follows a capture are VASP's. So are r²SCAN's own gap and band edges above, and the energy by which the perfect crystal traps a carrier, which therefore compares only roughly with the energies here.", "With r²SCAN, VASP also relaxed the states that are stable or nearly so in a larger supercell, of 162 atoms whose images lie 14.3 Å apart, and corrected them likewise. That changed their energies by +1.13 eV at +3, +1.01 eV at +2, −0.02 eV at +1, −0.02 eV at 0 with the hole trapped and 0.00 eV at −1. The results include those changes, while the structures, the relaxation that follows a capture and any other state's energy are the first cell's.", "At the level (0/−1) the hole is localised on a single O (one with 1 Al and 1 Ge neighbours). Its energy is taken from the orbital that it empties, in the distorted cell with that orbital filled, since r²SCAN would spread it out, and moves with the valence-band top from r²SCAN to HSE06.", "At a charge of −1, it has 4 O at 1.74 Å, where Ge had 4 O at 1.75 Å. At a charge of +2, with one unpaired electron and 97% of the atoms' spin on two O, it has 4 O at 1.69 to 1.84 Å, where Ge had 4 O at 1.75 Å, and 2 Ge atoms have moved 1.2 to 1.3 Å away from the defect's site. At a charge of 0 the defect has the localised hole. 81% of its orbital is on one O, with 7% on another O nearby. The first O's bond to Ge, of 1.72 Å, lengthens by 0.11 Å, and its bond to Al, of 1.75 Å, lengthens by 0.12 Å.", "At a charge of +1 it or the atoms near it can rearrange, but the best such structure that was found misses being stable by 0.76 eV where it comes nearest: it has 4 O at 1.69 to 1.95 Å, where Ge had 4 O at 1.75 Å, and lies 1.2 Å off the site, and one O atom has moved 1.0 Å towards the defect's site.", "At a charge of 0 the defect can capture an electron from the conduction-band bottom, which frees 3.24 eV. The atoms then move, by 2.4 amu^½ Å in mass-weighted distance, and give 1.13 eV to phonons, so the emission peaks at 2.11 eV. Of that relaxation, 0.32 eV is the correction for the cell's size, mostly for the ions' polarisation beyond it. The motion and its forces are only those within the cell. By the forces that set off that motion, the phonons' mean energy is 67 meV, and so the Huang–Rhys factor is 17. That makes the band 0.65 eV wide at half its height in the cold, and 0.70 eV at 300 K. The two states' parabolas cross 0.98 eV up, which is the classical barrier to capture without light. Any error in HSE06's gap passes into these energies. Stiff modes rule the phonons' mean energy, so the Huang–Rhys factor is a lower bound. In our tests in GaN, this method's emission peaks were 0.15 to 0.9 eV too low.", "At a charge of +2, but for the move of the valence-band top to HSE06's, holes are bound hardly more deeply than in the perfect crystal, if at all, and may lie on the host. So that charge isn't counted. The closed shell at a charge of +1 came out unstable beside a stable open one, from whose structure it wasn't started. So a lower form or spin of it may have been missed, and its energy and levels aren't settled. By this method a hole also traps itself in the perfect crystal, by 0.81 eV, so no more than the rest of its depth binds it to the defect. Whether a charge more positive than +1 is stable isn't known, since that turns on an energy that this method can't give.", "These numbers aren't settled, and are only for information. The charges that came out stable are +2, 0 and −1.", "O₂ is taken as no richer than at 1000 K and 1 bar, and all else is at 0 K. With the Fermi level less than 1.04 eV below the conduction-band bottom its energy is below zero, so it would form until it had pushed the Fermi level back.", "At a charge of +3 and +2 the larger supercell changed the energy by far more than is usual, so the two cells may have relaxed to different structures, and the energies and levels there are less sure. Only the nearest neighbours are listed, so longer bonds may be left out. HSE06 often makes so wide a gap too narrow, by a few tenths of an eV or, in the widest, by over 2 eV, so levels may lie further from one edge or both than is given, and one just inside the true gap may be missed. The edges' error also passes into the formation energies of charged states, and of those with a shallow or localised carrier.", "At one or more charges, the potentials at the distant atoms, on which the correction for the supercell's size is aligned, disagree among themselves. So that correction is unusually uncertain there, and the values that it's likeliest to spoil aren't given.", "This study doesn't settle the formation energy at a charge of 0, so no value is given for it.", "The remaining notes are on the crystal's structure and ground state.", "The crystal lies 58 meV per atom above another structure of this formula, one from the Materials Project in space group P4_2/mnm."]}, "run_times": {"this_property": ["Our DFT code, r²SCAN single point, 8 runs: from 4 s (9 atoms, 100 k-points) to 1.7 min (72 atoms, 1 k-point, spin-polarised) on 4 vCPUs, summing to 7.9 min.", "Our DFT code, HSE06 single point with band energies (9 atoms, 4×4×4 k-mesh, bands at 3 k-points): 20 s on 16 vCPUs (AMD EPYC).", "Our DFT code, r²SCAN single point with band energies, 2 runs (9 atoms, 144 k-points): 5 s (bands at 4 k-points) and 8 s (bands at 18 k-points) on 4 vCPUs.", "Our DFT code, r²SCAN DFPT Γ-point phonons, permittivity and Born charges with their ground state (9 atoms, 100 k-points, 100-point k-mesh for the density and further k-points of its own for the field's response): 9 s on 16 vCPUs (AMD EPYC).", "pydefect, finite-size charge corrections, 39 runs: 2 to 6 s each on 4 vCPUs (AMD EPYC), summing to 1.8 min.", "Its runs, timed or not, include those on the perfect crystal, and any on an element, but not those behind its hull of competing phases."]}}